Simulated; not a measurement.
{"formula": "Ra3Fe2O8", "space_group": "R-3m", "property": "band gap", "method": {"name": "HSE06, without phonons or spin–orbit coupling, but for the values that name the coupling", "program": "dft", "known_error": "In our tests on 44 magnetic insulators of 3d metals, HSE06 missed the measured gap, mostly an edge of absorption, by 0.7 eV on average, and was usually too wide."}, "notes": ["HSE06 can hold up moments and open a false gap in a compound that is really a metal, as many with one d electron or a mixed valence are.", "That is with the moments along c, and is only an estimate, since a magnet's band edges may be other states in the two methods.", "Coordinates of k are in the reciprocal axes of the conventional cell.", "The remaining notes are on the crystal's structure and ground state.", "Nearly all the compounds of Ra from which the hull is built are copies of like elements' compounds, so a missing competing phase is likelier than usual.", "r²SCAN+U can choose the wrong magnetic order, or give one to a crystal that really has none."], "structure": {"cell": {"a": 5.754, "c": 22.649}, "sites": [["Ra", "3a", 0, 0, 0], ["Ra", "6c", 0, 0, 0.2078], ["Fe", "6c", 0, 0, 0.4038], ["O", "6c", 0, 0, 0.3267], ["O", "18h", 0.1574, 0.8426, 0.5663]], "relaxed_in": "r²SCAN+U (U = 2.5 eV on Fe)", "starting_structure": "a guess, made by putting other elements into another crystal's structure, with its cell estimated from like compounds, by learned potentials and a fit to DFT's volumes"}, "values": {"band_gap_eV": 1.65, "gap_type": "indirect", "valence_top_at": "Γ", "conduction_bottom_at": "zone-boundary point k = (0, 0.5, 1)", "least_direct_gap_eV": 1.85, "least_direct_gap_at": "zone-boundary point k = (0.5, 0, 0.5)", "band_gap_with_spin_orbit_eV": 1.64, "sizes_of_the_largest_moments_within_atomic_spheres_μB": {"Fe": 2.34, "O": 0.2}}, "ground_state": {"method": "r²SCAN+U", "program": "dft", "energy_above_hull_meV_per_atom": 99, "band_gap_eV": 0.33, "band_gap_with_spin_orbit_eV": 0.32, "magnetic_order": "antiferromagnetic"}, "notes_on_the_results": {"notes": ["The gap with spin–orbit coupling is HSE06's, less the 0.01 eV that the coupling takes from the gap in r²SCAN+U on this structure."]}, "run_times": {"this_property": ["HSE06 single point (13 atoms, 32 k-points, spin-polarised): 16 s on 16 vCPUs (AMD EPYC)."]}}